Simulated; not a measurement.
{"formula": "RbPdCr2O8", "space_group": "P-3", "property": "relaxed structure and formation energy", "method": {"name": "r²SCAN", "program": "dft", "known_error": "On oxides and halides in our tests, it missed measured formation enthalpies by 0.07 eV per atom and volumes by 1% on average. Its competing phases and elements may have used any of our builds. Put on one zero, their energies agreed within 0.13 meV per atom in nine of ten, but about one magnetic run in fifty ended in another state."}, "notes": ["A learned potential took the relaxation's first steps, and DFT finished it. No distortion of lower symmetry was looked for, except any that an order of spins or orbitals brings, so the crystal may be unstable against one.", "The hull is built from a list of measured and predicted phases of these elements, in the same method. Most of those were relaxed by a learned potential and then loosely by DFT, which in a few left the potential's cell as it was.", "In our tests the cohesive energies of 22 transition metals missed by 0.4 eV per atom on average, and a compound carries its elements' errors in proportion.", "A label such as O1 counts that element's sites, in the structure's order.", "Our list of phases has no other structure of this formula, so none was compared.", "Its gap is called direct or indirect in the zone of the magnetic cell, which is twice as large as the crystal's primitive cell and folds its bands.", "r²SCAN can choose the wrong magnetic order, or give one to a crystal that really has none."], "caution": "Some of these results are doubtful; see the notes after them.", "values": {"formation_energy_eV_per_atom": -1.592, "energy_above_hull_meV_per_atom": 20, "cohesive_energy_eV_per_atom": 4.47, "band_gap_eV": 0.58, "gap_is_direct": false, "least_direct_gap_eV": 0.66, "density_g_per_cm3": 3.87, "volume_Å3_per_atom": 15.14, "magnetic_order": "antiferromagnetic", "kind_of_order_is_decided_in_this_method": true, "net_moment_μB_per_formula_unit": 0.0, "dimensions_of_bonding": 3, "is_polar": false, "nearest_neighbours_Å": {"Cr–O": 1.6, "Pd–O": 2.04, "Rb–O": 3.03}, "neighbours": {"Rb": "12 O (6 at 3.03 and 6 at 3.23 Å)", "Pd": "6 O at 2.04 Å [PdO₆ octahedron]", "Cr": "4 O (1 at 1.60 and 3 at 1.66 Å) [CrO₄ tetrahedron]", "O1": "1 Cr at 1.60 Å and 3 Rb at 3.03 Å", "O2": "1 Cr at 1.66 Å, 1 Pd at 2.04 Å (Cr–O–Pd 135°) and 1 Rb at 3.23 Å"}, "shortest_distances_of_other_pairs_Å": {"Pd–Cr": 3.42, "Rb–Cr": 3.73}, "lowest_mixture_of_other_formulas": [{"formula": "RbCr3O8", "space_group": "C2/m", "share_of_atoms": 0.5, "formation_energy_eV_per_atom": -2.067, "structure_is_from": "the Materials Project"}, {"formula": "PdO2", "space_group": "Pnnm", "share_of_atoms": 0.25, "formation_energy_eV_per_atom": -0.449, "structure_is_by_analogy": true}, {"formula": "Rb2Cr2O7", "space_group": "C2/c", "share_of_atoms": 0.229, "formation_energy_eV_per_atom": -2.033, "structure_is_from": "the Materials Project"}, {"formula": "O2", "space_group": "C2/m", "share_of_atoms": 0.021, "formation_energy_eV_per_atom": -0.028, "structure_is_from": "the Materials Project"}], "energy_above_that_mixture_meV_per_atom": 20}, "structure": {"cell": {"a": 5.108, "c": 8.039}, "sites": [["Rb", "1a", 0, 0, 0], ["Pd", "1b", 0, 0, 0.5], ["Cr", "2d", "1/3", "2/3", 0.2838], ["O", "2d", "1/3", "2/3", 0.0845], ["O", "6g", 0.0448, 0.3385, 0.3465]], "relaxed_in": "r²SCAN", "before_relaxation": {"source": "a calculated one from the Alexandria database", "space_group": "P-3", "cell": {"a": 5.184, "c": 8.383}, "sites": [["Rb", "1a", 0, 0, 0], ["Pd", "1b", 0, 0, 0.5], ["Cr", "2d", "1/3", "2/3", 0.2913], ["O", "2d", "1/3", "2/3", 0.0964], ["O", "6g", 0.0455, 0.3377, 0.3535]]}}, "notes_on_the_results": {"notes": ["Through its 6 O, Pd shares corners with 6 Cr. Through its 4 O, Cr shares corners with 3 Pd. That count leaves out Rb.", "The formation energy is relative to bcc Rb, fcc Pd (ferromagnetic in r²SCAN, unlike the real metal; the moments lower that metal by about 10 meV per Pd atom), antiferromagnetic bcc Cr and O₂ molecules.", "A distortion to a lower symmetry strains the crystal by up to 2.0% and shifts atoms by up to 0.08 Å, which is averaged out in the structure that is given. Before that averaging, Pd has 6 O (2 at 1.98, 2 at 1.99 and 2 at 2.16 Å).", "Without a U, the gap in r²SCAN of a compound with moments on an open d shell can be several times too narrow."]}, "run_times": {"relaxation_and_ground_state": ["The learned potential PET-OMat, first guess at the structure, which DFT may not use (12 atoms): 7 s on 4 vCPUs (Intel Xeon).", "r²SCAN single point, 11 runs (12 atoms): from 11 s (150 k-points, light settings) to 31 s (150 k-points, spin-polarised, light settings) on 4 vCPUs (Intel Xeon), summing to 4.1 min.", "r²SCAN single point, 28 runs (spin-polarised): from 6 s (12 atoms, 192 k-points, light settings) to 31 s (48 atoms, 48 k-points, light settings) on 16 vCPUs, summing to 5.9 min.", "r²SCAN relaxation, 2 runs (12 atoms, spin-polarised): 17 s (245 k-points, 7 steps) and 41 s (256 k-points, 12 steps) on 16 vCPUs.", "r²SCAN single point with band energies, 3 runs (24 atoms, 120 k-points, spin-polarised): from 17 s (bands at 15 k-points) to 67 s (bands at 193 k-points) on 16 vCPUs, summing to 2.0 min.", "Together these used 2.6 vCPU-hours."]}}